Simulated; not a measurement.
{"formula": "C28H26N2Te2", "space_group": "P-1", "property": "electric field gradients and quadrupole couplings", "method": {"name": "r²SCAN+rVV10", "program": "dft", "known_error": "In our tests on 74 crystals, 83 quadrupole couplings of various elements lay typically 10% from the measured ones, and within 25% four times in five, though small ones can be far off."}, "notes": ["The gradients are for atoms at rest. Vzz is the tensor's principal value of largest size. A coupling is the size of eQVzz/h, for the isotope's tabulated quadrupole moment Q (Stone, IAEA, INDC(NDS)-0833, 2021). A site's number counts its element's sites in the structure's order.", "Spin–orbit coupling is left out, which can move the gradients at and beside Te. In our tests it moved some heavy elements' by next to nothing, and Bi's in Bi₂Se₃ by over half.", "Our tests had no ²H, and no ¹⁴N in a molecule. Where water or a CH₃, NH₃ or NH₄ group turns, a measured coupling is an average, and can be far smaller."], "caution": "Some of these results are doubtful; see the notes after them.", "values": {"sites": {"C1": {"Vzz_1e21_V_per_m2": 0.66, "asymmetry": 0.45}, "C2": {"Vzz_1e21_V_per_m2": -2.04, "asymmetry": 0.36}, "C3": {"Vzz_1e21_V_per_m2": 3.09, "asymmetry": 0.3}, "C4": {"Vzz_1e21_V_per_m2": -2.14, "asymmetry": 0.96}, "C5": {"Vzz_1e21_V_per_m2": 2.84, "asymmetry": 0.34}, "C6": {"Vzz_1e21_V_per_m2": 2.43, "asymmetry": 0.16}, "C7": {"Vzz_1e21_V_per_m2": 2.38, "asymmetry": 0.32}, "C8": {"Vzz_1e21_V_per_m2": 0.65, "asymmetry": 0.38}, "C9": {"Vzz_1e21_V_per_m2": 2.38, "asymmetry": 0.25}, "C10": {"Vzz_1e21_V_per_m2": 2.58, "asymmetry": 0.6}, "C11": {"Vzz_1e21_V_per_m2": 3.09, "asymmetry": 0.3}, "C12": {"Vzz_1e21_V_per_m2": 2.72, "asymmetry": 0.24}, "C13": {"Vzz_1e21_V_per_m2": 3.12, "asymmetry": 0.11}, "C14": {"Vzz_1e21_V_per_m2": 2.76, "asymmetry": 0.11}, "H1": {"Vzz_1e21_V_per_m2": 2.77, "asymmetry": 0.02, "isotope": "2H", "quadrupole_coupling_size_MHz": 0.192, "highest_NQR_line_MHz": 0.145}, "H2": {"Vzz_1e21_V_per_m2": 2.78, "asymmetry": 0.03, "isotope": "2H", "quadrupole_coupling_size_MHz": 0.192, "highest_NQR_line_MHz": 0.146}, "H3": {"Vzz_1e21_V_per_m2": 2.77, "asymmetry": 0.02, "isotope": "2H", "quadrupole_coupling_size_MHz": 0.192, "highest_NQR_line_MHz": 0.145}, "H4": {"Vzz_1e21_V_per_m2": 2.86, "asymmetry": 0.08, "isotope": "2H", "quadrupole_coupling_size_MHz": 0.198, "highest_NQR_line_MHz": 0.152}, "H5": {"Vzz_1e21_V_per_m2": 2.81, "asymmetry": 0.03, "isotope": "2H", "quadrupole_coupling_size_MHz": 0.194, "highest_NQR_line_MHz": 0.147}, "H6": {"Vzz_1e21_V_per_m2": 2.87, "asymmetry": 0.08, "isotope": "2H", "quadrupole_coupling_size_MHz": 0.198, "highest_NQR_line_MHz": 0.152}, "H7": {"Vzz_1e21_V_per_m2": 2.9, "asymmetry": 0.06, "isotope": "2H", "quadrupole_coupling_size_MHz": 0.201, "highest_NQR_line_MHz": 0.154}, "H8": {"Vzz_1e21_V_per_m2": 2.89, "asymmetry": 0.07, "isotope": "2H", "quadrupole_coupling_size_MHz": 0.2, "highest_NQR_line_MHz": 0.154}, "H9": {"Vzz_1e21_V_per_m2": 2.88, "asymmetry": 0.06, "isotope": "2H", "quadrupole_coupling_size_MHz": 0.199, "highest_NQR_line_MHz": 0.153}, "H10": {"Vzz_1e21_V_per_m2": 2.74, "asymmetry": 0.02, "isotope": "2H", "quadrupole_coupling_size_MHz": 0.189, "highest_NQR_line_MHz": 0.143}, "H11": {"Vzz_1e21_V_per_m2": 2.8, "asymmetry": 0.04, "isotope": "2H", "quadrupole_coupling_size_MHz": 0.194, "highest_NQR_line_MHz": 0.147}, "H12": {"Vzz_1e21_V_per_m2": 2.94, "asymmetry": 0.08, "isotope": "2H", "quadrupole_coupling_size_MHz": 0.203, "highest_NQR_line_MHz": 0.156}, "H13": {"Vzz_1e21_V_per_m2": 2.86, "asymmetry": 0.07, "isotope": "2H", "quadrupole_coupling_size_MHz": 0.198, "highest_NQR_line_MHz": 0.152}, "N": {"Vzz_1e21_V_per_m2": -8.39, "asymmetry": 0.06, "Vzz_axis": "at 62° to its shortest bond (to N)", "isotope": "14N", "quadrupole_coupling_size_MHz": 4.15, "highest_NQR_line_MHz": 3.18}, "Te": {"Vzz_1e21_V_per_m2": -76.5, "asymmetry": 0.64}}}, "structure": {"cell": {"a": 5.853, "b": 7.662, "c": 13.825, "alpha": 100.36, "beta": 90.21, "gamma": 106.13}, "sites": [["C", "2i", 0.011, 0.036, 0.1906], ["C", "2i", 0.204, 0.3851, 0.4481], ["C", "2i", 0.2341, 0.0932, 0.8361], ["C", "2i", 0.2853, 0.4688, 0.3668], ["C", "2i", 0.2947, 0.245, 0.4708], ["C", "2i", 0.2998, 0.6807, 0.1155], ["C", "2i", 0.3241, 0.1481, 0.9341], ["C", "2i", 0.3499, 0.6823, 0.9351], ["C", "2i", 0.3819, 0.1551, 0.7631], ["C", "2i", 0.3851, 0.7327, 0.2136], ["C", "2i", 0.4444, 0.7396, 0.0404], ["C", "2i", 0.4608, 0.4122, 0.3126], ["C", "2i", 0.4483, 0.7243, 0.6632], ["C", "2i", 0.467, 0.1901, 0.4156], ["H", "2i", 0.0213, 0.1744, 0.1768], ["H", "2i", 0.0614, 0.0514, 0.2684], ["H", "2i", 0.1455, -0.0122, 0.1477], ["H", "2i", 0.1175, 0.5963, 0.0964], ["H", "2i", 0.1713, 0.6985, 0.9276], ["H", "2i", 0.2122, 0.0996, 0.9919], ["H", "2i", 0.2273, 0.1834, 0.5335], ["H", "2i", 0.314, 0.1117, 0.6868], ["H", "2i", 0.3095, 0.7634, 0.7061], ["H", "2i", 0.3369, 0.5364, 0.9074], ["H", "2i", 0.4644, 0.7646, 0.8879], ["H", "2i", 0.4624, 0.9167, 0.5656], ["H", "2i", 0.4704, 0.5228, 0.7487], ["N", "2i", 0.0425, 0.4385, 0.5117], ["Te", "2i", 0.1462, 0.6741, 0.3296]], "relaxed_in": "r²SCAN+rVV10", "starting_structure": "a measured one from the Crystallography Open Database"}, "ground_state": {"method": "r²SCAN+rVV10", "program": "dft", "energy_above_hull_meV_per_atom": 199, "magnetic_order": "none"}, "notes_on_the_results": {"notes": ["By Löwdin's projections, N's p orbital along the axis of Vzz holds 1.50 electrons, and the two across it 1.11 each on average. These counts move charge from anions to cations, so they compare only between sites with like neighbours, and to about 0.03 electron. In our tests such counts followed large changes of a gradient, but not always those of about 10%.", "Where the asymmetry is near 1, Vzz's sign and axis say little.", "The remaining notes are on the crystal's structure and ground state.", "Its volume ends 5% smaller than in the measured structure from which it began. The calculation leaves out thermal and zero-point expansion.", "In our tests on crystals of molecules, so narrow a gap in r²SCAN+rVV10 was typically 25 to 40% narrower than HSE06's, which may itself be too narrow."]}, "run_times": {"this_property": ["r²SCAN+rVV10 single point with electric field gradients (58 atoms, 72 k-points): 17 s on 16 vCPUs (AMD EPYC).", "r²SCAN+rVV10 single point (58 atoms, 72 k-points): 30 s on 16 vCPUs (AMD EPYC).", "Together these used 13 vCPU-minutes."]}}